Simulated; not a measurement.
{"formula": "HfTiZn4", "space_group": "Pmmm", "property": "electric field gradients and quadrupole couplings", "method": {"name": "r²SCAN", "program": "dft", "known_error": "In our tests on 74 crystals, none a known magnet or with a U, 83 quadrupole couplings lay typically 10% from the measured ones, but small ones can be far off, and in four salts with nearly degenerate d orbitals Fe's Mössbauer splittings were mostly 1.6 to 3 times too large."}, "notes": ["The gradients are for atoms at rest. Vzz is the tensor's principal value of largest size. A coupling is the size of eQVzz/h, for the isotope's tabulated quadrupole moment Q (Stone, IAEA, INDC(NDS)-0833, 2021). A site's number counts its element's sites in the structure's order.", "Spin–orbit coupling is left out, which can move the gradients at and beside Hf. In our tests it moved some heavy elements' by next to nothing, and Bi's in Bi₂Se₃ by over half.", "The gradients are those of the magnetic state, whose order, uneven filling of the orbitals or slight distortion can give a site a gradient or an asymmetry that the structure's symmetry forbids. Where it makes a site's atoms differ, the largest is given. An NQR line leaves out the hyperfine field of that order, which would split it.", "The remaining notes are on the crystal's structure and ground state.", "r²SCAN can give a metal moments that are too large, or that the real one lacks, and can choose the wrong order."], "caution": "Some of these results are doubtful; see the notes after them.", "values": {"sites": {"Hf": {"Vzz_1e21_V_per_m2": -31.4, "asymmetry": 0.03, "isotope": "177Hf", "quadrupole_coupling_size_MHz": 2558, "highest_NQR_line_MHz": 548}, "Ti": {"Vzz_1e21_V_per_m2": -5.76, "asymmetry": 0.05, "isotope": "49Ti", "quadrupole_coupling_size_MHz": 34.4, "highest_NQR_line_MHz": 7.37}, "Zn1": {"Vzz_1e21_V_per_m2": 6.06, "asymmetry": 0.22, "Vzz_axis": "along a", "isotope": "67Zn", "quadrupole_coupling_size_MHz": 17.9, "highest_NQR_line_MHz": 5.31}, "Zn2": {"Vzz_1e21_V_per_m2": 4.57, "asymmetry": 0.36, "Vzz_axis": "along a", "isotope": "67Zn", "quadrupole_coupling_size_MHz": 13.5, "highest_NQR_line_MHz": 3.95}}}, "structure": {"cell": {"a": 3.007, "b": 4.261, "c": 7.386}, "sites": [["Hf", "1a", 0, 0, 0], ["Ti", "1g", 0, 0.5, 0.5], ["Zn", "2s", 0.5, 0, 0.3375], ["Zn", "2t", 0.5, 0.5, 0.1714]], "relaxed_in": "r²SCAN", "starting_structure": "a calculated one from the Alexandria database"}, "ground_state": {"method": "r²SCAN", "program": "dft", "energy_above_hull_meV_per_atom": 49, "magnetic_order": "antiferromagnetic"}, "notes_on_the_results": {"notes": ["At Hf and Ti, a coarser mesh of k-points may change the gradient by up to a quarter, or by 0.04 × 10²¹ V/m² where it is small."]}, "run_times": {"this_property": ["r²SCAN single point with electric field gradients, 2 runs (12 atoms, spin-polarised): 25 s (480 k-points) and 51 s (1,080 k-points) on 16 vCPUs (AMD EPYC)."]}}